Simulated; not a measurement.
{"formula": "Rb3Y3SnS8", "space_group": "R-3m", "property": "relaxed structure and formation energy", "method": {"name": "r²SCAN+rVV10", "program": "dft"}, "notes": ["A learned potential took the relaxation's first steps, and DFT finished it. No distortion of lower symmetry was looked for, except any that an order of spins or orbitals brings, so the crystal may be unstable against one.", "The values with spin–orbit coupling rest on a further run, with no atom moved. All the others leave it out.", "The hull is built from a list of measured and predicted phases of these elements, in the same method. Most of those were relaxed by a learned potential and then loosely by DFT, which in a few left the potential's cell as it was.", "In our tests the cohesive energies of 22 transition metals missed by 0.4 eV per atom on average, and a compound carries its elements' errors in proportion.", "A label such as S1 counts that element's sites, in the structure's order.", "Our list of phases has no other structure of this formula, so none was compared."], "caution": "Some of these results are doubtful; see the notes after them.", "structure": {"cell": {"a": 7.922, "c": 23.288}, "sites": [["Rb", "9d", 0.5, 0, 0.5], ["Y", "9e", 0.5, 0, 0], ["Sn", "3a", 0, 0, 0], ["S", "6c", 0, 0, 0.2694], ["S", "18h", 0.1583, 0.8417, 0.0623]], "relaxed_in": "r²SCAN+rVV10", "before_relaxation": {"source": "a calculated one from the Alexandria database", "space_group": "R-3m", "cell": {"a": 8.001, "c": 23.578}, "sites": [["Rb", "9d", 0.5, 0, 0.5], ["Y", "9e", 0.5, 0, 0], ["Sn", "3a", 0, 0, 0], ["S", "6c", 0, 0, 0.27], ["S", "18h", 0.1588, 0.8412, 0.0619]]}}, "values": {"formation_energy_eV_per_atom": -1.829, "energy_above_hull_meV_per_atom": 21, "cohesive_energy_eV_per_atom": 4.74, "band_gap_eV": 1.04, "gap_is_direct": true, "least_direct_gap_eV": 1.04, "density_g_per_cm3": 3.54, "volume_Å3_per_atom": 28.13, "magnetic_order": "none", "formation_energy_with_spin_orbit_eV_per_atom": -1.828, "band_gap_with_spin_orbit_eV": 1.0, "least_direct_gap_with_spin_orbit_eV": 1.0, "dimensions_of_bonding": 3, "is_polar": false, "nearest_neighbours_Å": {"Sn–S": 2.61, "Y–S": 2.73, "Rb–S": 3.3}, "neighbours": {"Rb": "6 S (4 at 3.30 and 2 at 3.31 Å)", "Y": "6 S (2 at 2.73 and 4 at 2.76 Å) [YS₆ octahedron, angles 82 to 98°]", "Sn": "6 S at 2.61 Å [SnS₆ octahedron]", "S1": "3 Y at 2.73 Å and 3 Rb at 3.31 Å", "S2": "1 Sn at 2.61 Å, 2 Y at 2.76 Å and 2 Rb at 3.30 Å"}, "shortest_distances_of_other_pairs_Å": {"Rb–Rb": 3.96, "Y–Y": 3.96, "Y–Sn": 3.96}, "lowest_mixture_of_other_formulas": [{"formula": "RbYS2", "space_group": "R-3m", "share_of_atoms": 0.533, "formation_energy_eV_per_atom": -2.182, "structure_is_from": "the Materials Project"}, {"formula": "Rb2Y4Sn2S11", "space_group": "P4/ncc", "share_of_atoms": 0.317, "formation_energy_eV_per_atom": -1.723, "structure_is_by_analogy": true}, {"formula": "Rb2Sn2S5", "space_group": "C2/c", "share_of_atoms": 0.15, "formation_energy_eV_per_atom": -0.938, "structure_is_by_analogy": true}], "energy_above_that_mixture_meV_per_atom": 21}, "notes_on_the_results": {"notes": ["Through its 6 S, Y shares edges with 4 Y and 2 Sn. Through its 6 S, Sn shares edges with 6 Y. That count leaves out Rb.", "The formation energy is relative to bcc Rb, hcp Y (ferromagnetic in r²SCAN+rVV10, unlike the real metal; the moments lower that metal by about 40 meV per Y atom), grey Sn and orthorhombic S₈.", "No moments survive from a start with parallel spins.", "The band gap is direct, at Γ.", "At its size, the gap in r²SCAN+rVV10 is typically 20 to 40% too narrow, by our tests, and can be under half the real one."], "on_the_method": {"known_error": "On compounds with a large volume per atom in our tests, it missed measured formation enthalpies by 0.06 eV per atom and volumes by 1.7% on average. Its competing phases and elements may have used any of our builds. Put on one zero, their energies agreed within 0.13 meV per atom in nine of ten, but about one magnetic run in fifty ended in another state."}}, "run_times": {"relaxation_and_ground_state": ["The learned potential PET-MAD, first guess at the structure, which DFT may not use (15 atoms): 11 s on 4 vCPUs (Intel Xeon).", "r²SCAN+rVV10 single point, 3 runs (15 atoms): from 8 s (16 k-points) to 14 s (100 k-points) on 4 vCPUs (Intel Xeon), summing to 35 s.", "r²SCAN+rVV10 relaxation (15 atoms, 25 k-points, 5 steps): 7 s on 16 vCPUs (Intel Xeon).", "r²SCAN+rVV10 single point with band energies (15 atoms, 25 k-points, bands at 38 k-points): 7 s on 16 vCPUs (Intel Xeon).", "r²SCAN+rVV10 single point with band energies (15 atoms, 25 k-points, bands at 3 k-points): 11 s on 4 vCPUs (Intel Xeon).", "r²SCAN+rVV10+SOC single point with band energies (15 atoms, 16 k-points, bands at 7 k-points): 8 s on 16 vCPUs (Intel Xeon).", "Together these used 9.7 vCPU-minutes."]}}